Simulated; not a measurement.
{"formula": "SrMg2Cu2Sn2", "space_group": "R-3m", "property": "band gap", "method": {"name": "HSE06, without phonons or spin–orbit coupling", "program": "dft", "known_error": "In our tests HSE06 closed several narrow gaps, of up to 0.3 eV, and an optical one of 0.75 eV. A zero can also be false where the real crystal has a lower symmetry."}, "structure": {"cell": {"a": 4.516, "c": 26.689}, "sites": [["Sr", "3a", 0, 0, 0], ["Mg", "6c", 0, 0, 0.1365], ["Cu", "6c", 0, 0, 0.4335], ["Sn", "6c", 0, 0, 0.2501]], "relaxed_in": "r²SCAN", "starting_structure": "a calculated one from the Alexandria database"}, "values": {"band_gap_eV": 0.0, "band_gap_with_spin_orbit_eV": null}, "ground_state": {"method": "r²SCAN", "program": "dft", "energy_above_hull_meV_per_atom": 42, "band_gap_eV": 0.0, "band_gap_with_spin_orbit_eV": 0.0, "magnetic_order": "none"}, "notes_on_the_results": {"notes": ["HSE06 with spin–orbit coupling wasn't run, since so plain a metal would have no gap with it either."]}, "run_times": {"this_property": ["HSE06 single point with band energies (7 atoms, 100 k-points, bands at 3 k-points): 23 s on 16 vCPUs (AMD EPYC)."]}}